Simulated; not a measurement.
{"formula": "La3SbP", "space_group": "Pnma", "property": "magnetic ground state among collinear orders", "method": {"name": "r²SCAN+rVV10", "program": "dft", "known_error": "On metals with no moment on V to Ni or in an f shell in our tests, it told rightly whether a magnet has a net moment or is an antiferromagnet in 4 of 7, gave moments to 7 of 18 that have no magnetic order, and made weak magnets' moments several times too large. Its competing phases and elements may have used any of our builds. Put on one zero, their energies agreed within 0.13 meV per atom in nine of ten, but about one magnetic run in fifty ended in another state."}, "notes": ["The moments are spins alone, and a site's is that within a sphere whose radius is about 0.4 of its atom's shortest bond.", "A label such as La1 counts that element's sites, in the structure's order.", "The values with spin–orbit coupling rest on a further run, with no atom moved and the spins started along c. All the others leave it out.", "r²SCAN+rVV10 can give a metal moments that are too large, or that the real one lacks, and can choose the wrong order."], "caution": "Some of these results are doubtful; see the notes after them.", "structure": {"cell": {"a": 8.823, "b": 4.417, "c": 15.713}, "sites": [["La", "4c", 0.0252, 0.25, 0.109], ["La", "4c", 0.1513, 0.25, 0.5167], ["La", "4c", 0.3088, 0.25, 0.7821], ["Sb", "4c", 0.4137, 0.25, 0.1771], ["P", "4c", 0.1759, 0.25, 0.9451]], "relaxed_in": "r²SCAN+rVV10", "starting_structure": "a calculated one from the Alexandria database"}, "values": {"magnetic_order": "ferromagnetic", "kind_of_order_is_decided_in_this_method": false, "net_moment_μB_per_formula_unit": 0.92, "magnetisation_T": 0.07, "site_moments_μB": {"La1": 0.11, "La2": 0.07, "La3": 0.08}, "spin_polarisation_at_fermi_level_percent": -7, "with_spin_orbit": {"net_spin_moment_μB_per_formula_unit": 0.92}, "without_it_on_the_same_k_points": {"net_spin_moment_μB_per_formula_unit": 0.92}, "list_of_orders": [{"order": "parallel spins", "energy_meV_per_magnetic_atom": 0}, {"order": "no moments", "energy_meV_per_magnetic_atom": 32}]}, "ground_state": {"method": "r²SCAN+rVV10", "program": "dft", "energy_above_hull_meV_per_atom": 32}, "notes_on_the_results": {"notes": ["By their coarse meshes of k-points, the list's energies can be several meV off.", "The polarisation is averaged over about 0.1 eV, and is negative since it favours the minority spin.", "The magnetic order is undecided, since a rougher run with opposed spins, which are slight within the atomic spheres, ended near or below parallel spins and wasn't followed up. The values are for the lowest of the other states.", "No state is clearly lower than this one, of those found from seven collinear starts. The list's distances and energies, per La, are from rougher runs with fewer k-points, on the structure relaxed from parallel spins. With the two compared states relaxed and with the full k-points, the best other state lies 30 meV per La higher. Most of the moment lies outside the spheres of the atoms that count as magnetic, so these energies aren't couplings between those atoms' spins. One rougher run, whose opposed spins are slight within the atomic spheres, ended 0.3 meV per La below parallel spins, and isn't counted among the other states. So parallel spins may lead by less or not at all."]}}